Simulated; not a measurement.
{"formula": "YSc2Ni9", "space_group": "R-3m", "property": "magnetocrystalline anisotropy and orbital moments", "method": {"name": "r²SCAN with spin–orbit coupling, in the projected form, by second variation, summed by tetrahedra, without the spins' canting", "program": "dft", "known_error": "On 20 ferromagnetic metals in our tests, given their measured structures and orders, it had the measured easy direction for 16 and the anisotropy constant within a factor of two for 10, but another order can reverse its sign. r²SCAN has no unique form for spins that can tilt. On 60 random magnets with small cells, in the DFT code but with smearing, older PAW data and coarser k-meshes, the spin–orbit part in its multicollinear form, which we trust less, differed from the projected form's by a median of 21%, and had the other sign for 6."}, "notes": ["The anisotropy is for 0 K, and includes the dipolar energy. We haven't tested the orbital moments against measurements.", "An element's sites are numbered as they come in the structure."], "caution": "The crystal's structure or ground state is in some doubt; see the notes after the results.", "values": {"anisotropy_constant_MJ_per_m3": -0.33, "anisotropy_energy_meV_per_magnetic_atom": -0.036, "easy_plane_at_right_angles_to": "c", "direction_is_clear_of_the_k_point_error": true, "spin_magnetisation_T": 0.14, "orbital_moments_μB": {"spins along c": {"Y": -0.004, "Sc": -0.003, "Ni1": 0.013, "Ni2": 0.018, "Ni3": 0.02}, "spins along a": {"Y": -0.003, "Sc": -0.003, "Ni1": 0.013, "Ni2": 0.027, "Ni3": 0.02}}}, "structure": {"cell": {"a": 4.837, "c": 23.559}, "sites": [["Y", "3a", 0, 0, 0], ["Sc", "6c", 0, 0, 0.141], ["Ni", "3b", 0, 0, 0.5], ["Ni", "6c", 0, 0, 0.3336], ["Ni", "18h", 0.165, 0.835, 0.249]], "relaxed_in": "r²SCAN", "starting_structure": "a calculated one from the Alexandria database"}, "ground_state": {"method": "r²SCAN", "program": "dft", "energy_above_hull_meV_per_atom": 0, "magnetic_order": "ferromagnetic"}, "notes_on_the_results": {"notes": ["Spin–orbit coupling is added to the collinear state by second variation. In r²SCAN the spin moments within atomic spheres are Y −0.05, Sc −0.08, Ni1 0.22, Ni2 0.31, Ni3 0.30 μB.", "The spins lie in the plane at right angles to c. Along c they cost 0.0363 meV per magnetic atom more, so K = −0.329 MJ/m³, to within about 0.069 from the k-points and how they are summed.", "In meV per magnetic atom, the energy along a less that along c is made of −0.0212 from spin–orbit coupling in second variation with smearing, −0.0152 from removing the smearing and +0.0001 from the dipolar fields between the atoms (without a sample's shape). Half the change in each element's spin–orbit energy is Y +0.0008, Sc −0.0001, Ni −0.0216. That splits what two elements cause together equally between them, and would add up to the first part if second order were exact. The shares leave out what removing the smearing adds, so they are at best a rough guide to which element causes the anisotropy.", "Orbital moments are means over a site's atoms, projected on orthogonalised (Löwdin) atomic orbitals, in second variation, and positive where parallel to the atom's spin.", "The anisotropy field 2|K|/M would be 5.9 T, but no field, magnetic hardness or energy product is given as a value where μ₀M is under 0.2 T.", "The dipolar part is summed over the spin density of the run without spin–orbit coupling. It leaves out each atom's field on itself, taking an atom to be all the points that lie nearest to it. With touching spheres as the atoms, it would be +0.0002 meV per magnetic atom, in place of +0.0001.", "In its projected form, r²SCAN sees the spin density only along the direction that is being tested, so a tilt of the spins away from that direction has no exchange field. Symmetry lets the spins cant when they lie along some of these directions. The projected form leaves out the energy of that canting, which can exceed the whole anisotropy, and reverse its sign.", "The finest k-mesh has 6,912 points. The directions' energies are summed on it by tetrahedra, which have no smearing but converge more slowly with the k-mesh. The density, the spin and orbital moments and the elements' shares have a Gaussian smearing of 0.1 eV. The PAW data and the cutoff, of 528 eV, are the defaults of the DFT code.", "The remaining notes are on the crystal's structure and ground state.", "DFT often gives a metal weak moments that the real one lacks, so this one's may not be real."]}, "run_times": {"this_property": ["r²SCAN single point (12 atoms, 256 k-points, spin-polarised): 35 s on 4 vCPUs (Intel Xeon).", "NumPy and SciPy, dipolar sum over the spin density: 6 s on 4 vCPUs (Intel Xeon).", "r²SCAN single point with force-theorem magnetic anisotropy, continued from the converged state, 2 runs (12 atoms, 256 k-points, spin-polarised): 4.2 min (2,048-point k-mesh for the non-self-consistent bands) and 11 min (6,912-point k-mesh for the non-self-consistent bands) on 4 vCPUs (Intel Xeon).", "Together these used 62 vCPU-minutes."]}}